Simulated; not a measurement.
{"formula": "Pd5GeP", "space_group": "P4/mmm", "property": "optical response and colour of a metal", "method": {"name": "r²SCAN", "program": "dft", "known_error": "In our tests on 21 metals, its reflectance near 633 nm missed the measured one by 4 percentage points in the median, but by 19 to 28 in copper, TiN and AuAl₂, and in an earlier test by 38 in VN."}, "notes": ["The spectrum is that of independent particles, without local fields or spin–orbit coupling. The free electrons' damping isn't calculated, but taken as 0.1 eV. The transitions between bands are smeared by 0.1 eV, and their lifetimes, which would smooth peaks and dips, are left out.", "A reflectance is a flat surface's at normal incidence, and the colour is that of its mirror reflection in daylight. They and ε are means over polarisations. The film is free-standing and has that mean ε, and the sunlight is AM1.5G. The sphere is far smaller than the wavelength, and a value for a range is a mean over photon energy.", "The lowest plasmon is taken as the first energy at which ε₁ rises through zero with an ε₂ under 2, or under 5 if that zero is sharp. The strongest peak of energy loss can lie far higher. Over 8 eV ε₁ often grazes zero, so the plasmon can be many eV wide, and another zero could have counted. Its energy hasn't been tested against measurement."], "values": {"unscreened_plasma_energy_of_free_electrons_eV": 4.16, "least_unscreened_plasma_energy_over_polarisations_eV": 4.03, "polarisation_of_plasmon_and_onset": "none, as they are those of the mean ε", "lowest_plasmon_eV": 16.45, "interband_onset_eV": null, "reflectance_percent": {"450 nm": 58, "550 nm": 61, "633 nm": 61, "650 nm": 60}, "permittivity_at_633_nm": {"ε1": -1.8, "ε2": 31}, "interband_ε2": {"0.5 eV": 28, "0.75 eV": 25, "1 eV": 40, "1.25 eV": 31, "1.5 eV": 30, "2 eV": 30, "3 eV": 12, "5 eV": 6.6}, "plasmonic_quality_−ε1/ε2_at_633_nm": 0.06, "colour_CIELAB": {"L*": 82, "a*": -1, "b*": 3, "C*": 4}, "sunlight_absorbed_by_an_opaque_piece_percent": 41, "daylight_through_a_10_nm_film_percent": 18, "width_of_hyperbolic_range_eV": 0.0, "absorption_of_a_small_sphere_in_water_um2_per_um3": {"400 to 700 nm": 15, "700 to 1350 nm": 4.2}, "mean_interband_ε2_from_800_to_2500_nm": 31}, "structure": {"cell": {"a": 3.899, "c": 6.858}, "sites": [["Pd", "1a", 0, 0, 0], ["Pd", "4i", 0, 0.5, 0.293], ["Ge", "1c", 0.5, 0.5, 0], ["P", "1b", 0, 0, 0.5]], "relaxed_in": "r²SCAN", "starting_structure": "a calculated one from the Alexandria database"}, "ground_state": {"method": "r²SCAN", "program": "dft", "energy_above_hull_meV_per_atom": 58, "magnetic_order": "none"}, "notes_on_the_results": {"notes": ["The free electrons' plasma energy is 4.16 eV (4.0 across c and 4.4 along c). The mean ε₁ first rises through zero at 0.70 eV, but with an ε₂ of 29 that is too damped to count as a plasmon. The lowest zero that is sharp, or has little loss, is the plasmon at 16.45 eV.", "Up to 8 eV, the mean ε₂ of the transitions between bands has a local peak of 39 at 1.0 eV. It is already over 1 at 0.3 eV, the lowest energy that is looked at, so no onset is given. A clear window, in which it stays under 1 just above the plasmon, is looked for only where the plasmon lies under 5 eV.", "At 633 nm, by axis, ε is −2.9 + 35i across c and 0.41 + 23i along c. Depending on the polarisation, it reflects 64% across c and 55% along c, a contrast of 8 points by the unrounded values.", "The absorption of a small sphere of it in water has no strong, clear peak between 0.5 and 5 eV, but rises to 60 μm² per μm³ by 5 eV. The sphere's plasmon needs ε₁ near −3.5 and a small ε₂.", "From 6.75 eV to 7.85 eV, ε₁ is negative for one polarisation and positive for another, and that is the widest of several such stretches. But to count as hyperbolic it has to be larger in size than ε₂ in both, and no such range is 0.05 eV wide. Within that stretch it comes nearest at 7.32 eV, where ε is 0.58 + 4.9i across c and −0.84 + 4.9i along c."]}, "run_times": {"this_property": ["r²SCAN single point with independent-particle optics (7 atoms, 576 k-points, 116 bands, k·p interpolation between the k-points): 71 s on 4 vCPUs (AMD EPYC)."]}}